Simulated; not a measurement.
{"step": "AlH(CH3)2* → Al(CH3)2* + H*", "covered_by": "CH3*, 12 in the cell, or 8.6 a nm²", "face": "Al₃Ta(110)", "about": "Part of a network of reactions for the thermal atomic layer deposition of Al3Ta on itself. The slab was cut from the crystal at rev-vdW-DF2's lattice (a = 3.846, c = 8.550 Å), and is 8.1 Å thick, with its lowest 57% of atoms held and Al outermost. In rev-vdW-DF2 it had the lowest surface energy of 23 endings of 9 low-index faces that aren't polar, each in its smallest cell, at chemical potentials midway between those of the film's equilibria with its two neighbouring solids. In rev-vdW-DF2's tests of this slab with Cl, CO and an adatom, a finer k-mesh than the energies' moved an energy of adsorption by up to 0.01 eV (0.7%), a wider cell (where the site was the same) by 0.01 eV (0.6%), and more held layers by 0.04 eV (2.3%), where the percentages are of those energies' mean size.", "method": "Plane-wave PAW DFT in our DFT code. rev-vdW-DF2 made the structures and vibrations, from starts that learned potentials proposed, and r²SCAN+rVV10, optB88-vdW and RPBE are single points on those structures. optB88-vdW is close kin to rev-vdW-DF2, so their agreement shows little. RPBE has no dispersion, so it binds large fragments too weakly, to the slab and to each other. A star marks what is adsorbed. Energies are electronic, with no zero-point energy unless they say so. PET-MAD ran with D3 dispersion. The slab is Al66Ta18, with its lowest 48 atoms held, in a cell of 1.40 nm² by 25 Å, with a dipole correction. Its k-mesh is 2×2 shifted for structures and 3×3 for energies, which are extrapolated from a Gaussian smearing of 0.2 eV. Each energy had a search for lower electronic states. rev-vdW-DF2's also tested for a magnet, and the other methods have spin only where it found one. In a bond or a structure the slab's atoms are marked (s) and the layer's (l), and z is from the slab's highest atom under the layer alone. Atoms count as bonded within 1.22 times the sum of their covalent radii plus 0.1 Å, and hollows of different stacking aren't told apart. Wavenumbers are with the slab held still, so by the reduced mass the stretch of a bond to one of its atoms is too low, by up to about half where that atom is much the lighter. The layer is held still too, so the stretch of a heavy atom's bond to one of its light atoms can be several times too low. The layer's copies are spectators, and whatever the equation names is added to them. Every structure has that same count, which stay whole on the slab but are arranged anew, and its energy is taken against the layer alone, as its own search arranged it, which needn't be the lowest way. What is added can squeeze the spectators into the rest of a small cell, which can cost more than on a wide face at this coverage. Only a metal atom that is added, bare or in a complex, may bond to spectators, and not if one of its ligands is their like. Any other bond to one counts as another species, and so as another step. Whether such a layer would form, or last at a process's temperature, isn't tested here. Each reactant and product is at its lowest found, in a cell of its own with the whole layer. But AlH(CH3)2* was sought by landing the free molecule, so a lower form may lie behind a barrier. A path may pass through such a form, and the values still count from the given one.", "the_layer_alone_in_rev-vdW-DF2": {"copies_by_their_bonds": {"C to 1 Al": 9, "C to 1 Al and 1 Ta; H to 1 Ta": 3}}, "search": "The learned potential PET-MAD began 18 scans and 40 guesses with the bonds half made, tried tops in 64 further arrangements of the spectators, and refined the lowest. DFT tried 2 of its lowest paths, and a lower one may exist. Moves between sites, of the spectators too, are taken to be faster than the step.", "known_errors": ["Against 15 barriers of small molecules on Ru, Rh, Ir and NiAl, derived from measurements (three are those of functionals that match molecular beams, one of them RPBE), the mean absolute error was 0.41 eV (46% of the mean size) in rev-vdW-DF2, 0.50 (55%) in r²SCAN+rVV10, 0.35 (39%) in optB88-vdW and 0.16 (18%) in RPBE. On average rev-vdW-DF2 put the 7 from the gas 0.56 eV (77%) too low, the 5 splittings on the surface 0.29 eV (31%) too low and the 3 recombinations 0.28 eV (22%) too high. In rev-vdW-DF2, 29 differences between them of over 0.2 eV (0.87 on average) were 58% off, and 86% had the right sign. So rev-vdW-DF2 missed our pass mark (0.2 eV and 25%, with differences under 50% off and 85% right in sign). RPBE met it. Trends between faces are barely tested. No measured case had a halogen, a precursor or a large ligand, or was on Mo or a silicide.", "In all 26 whole reactions that were checked against tabulated enthalpies (of metal halides, carbonyls and RuO₄), all four methods put the way from the gaseous precursor to the film too far uphill, by a mean 1.6 to 1.9 eV a molecule (47% to 57% of the mean size). Their spread doesn't show this error, and how it's shared among the steps is unknown.", "That check is of clean faces. Among spectators only two values were checked, water's binding among O on Ru and CO's barrier to burning among O on Rh (with 0.44 of a layer, against the measured 0.5), and the mean absolute error was 0.18 eV (20% of the mean size) in rev-vdW-DF2, 0.33 (37%) in r²SCAN+rVV10, 0.18 (21%) in optB88-vdW and 0.27 (30%) in RPBE. These are too few for a pass.", "A lower arrangement may exist. A fragment that is no step's reactant has seldom had such a start.", "Of 161 random states and tops on covered faces, a search twice as long from another seed found one lower by over 0.1 eV for 29 (18%), by 1.12 eV at most, and only a higher one for 25. It found one for 1 of the 2 that had none.", "In 14 random cases with no spin in the narrower cells, VASP's r²SCAN+rVV10 gave the saddles' heights over their two ends within 0.008 eV of this program's on average (1.0% of their mean size), and 0.04 eV at worst."], "outcome": "The top is a saddle that was converged on DFT's forces, with a negative curvature along its mode. DFT relaxations from its two sides gave the structures before and after it. Those could stop at 0.05 eV/Å, so either may be a shelf and no true minimum.", "top_above_the_reactants_eV": {"covered": {"rev-vdW-DF2": 1.45, "r²SCAN+rVV10": 1.3, "optB88-vdW": 1.66, "RPBE": 2.48, "range": "1.18 eV, 69% of their mean size (0.36 eV without RPBE)"}, "clean": {"rev-vdW-DF2": 0.45, "r²SCAN+rVV10": 0.55, "optB88-vdW": 0.45, "RPBE": 0.45}}, "top_above_the_free_molecule_eV": {"covered": {"rev-vdW-DF2": 0.94, "r²SCAN+rVV10": 0.73, "optB88-vdW": 1.04, "RPBE": 2.51, "range": "1.78 eV, 136% of their mean size (0.31 eV without RPBE)", "signs": "agree"}, "clean": {"rev-vdW-DF2": -1.25, "r²SCAN+rVV10": -1.41, "optB88-vdW": -1.2, "RPBE": -0.56}}, "top_above_the_products_eV": {"covered": {"rev-vdW-DF2": 1.48, "r²SCAN+rVV10": 1.62, "optB88-vdW": 1.47, "RPBE": 1.43, "range": "0.19 eV, 13% of their mean size (0.15 eV without RPBE)"}, "clean": {"rev-vdW-DF2": -0.2, "r²SCAN+rVV10": -0.22, "optB88-vdW": -0.19, "RPBE": -0.17}}, "reaction_energy_eV": {"covered": {"r²SCAN+rVV10": -0.32, "optB88-vdW": 0.2, "RPBE": 1.05, "signs": "differ"}, "clean": {"rev-vdW-DF2": 0.65, "r²SCAN+rVV10": 0.77, "optB88-vdW": 0.65, "RPBE": 0.62}}, "rise_of_the_top_from_the_clean_face_eV": {"rev-vdW-DF2": 2.19, "r²SCAN+rVV10": 2.14, "optB88-vdW": 2.24, "RPBE": 3.07, "range": "0.93 eV, 39% of their mean size (0.10 eV without RPBE)", "signs": "agree"}, "rates": {"about": "By transition-state theory, at kT/h over the highest in free energy of the top and the two sides, with no tunnelling, diffusion or count of equivalent paths. Where two fragments meet, a constant is per site, and is to be multiplied by both coverages. The adsorbate's atoms vibrate harmonically on a rigid slab, with imaginary modes and those under 50 cm⁻¹ raised to that, which understates the entropy of what is loosely bound. They leave out the layer's own vibrations and the entropy of its arrangements.", "°C": [200, 300, 400], "forward": {"rev-vdW-DF2_zero_point_change_to_the_top_eV": 0.01, "rev-vdW-DF2_prefactor_over_the_top_at_300_°C_per_s": "3.5e+10", "log10_rate_constant_per_s": {"rev-vdW-DF2": [-5.0, -2.3, -0.4], "r²SCAN+rVV10": [-3.4, -1.0, 0.7], "optB88-vdW": [-7.2, -4.2, -2.0], "RPBE": [-16.0, -11.4, -8.2], "range": [12.6, 10.4, 8.9], "range_without_RPBE": [3.8, 3.2, 2.7]}}, "backward": {"rev-vdW-DF2_zero_point_change_to_the_top_eV": -0.02, "rev-vdW-DF2_prefactor_over_the_top_at_300_°C_per_s": "5.3e+12", "log10_rate_constant_per_s": {"rev-vdW-DF2": [-2.9, -0.1, 1.8], "r²SCAN+rVV10": [-4.3, -1.3, 0.8], "optB88-vdW": [-2.7, 0.0, 1.9], "RPBE": [-2.4, 0.3, 2.1], "range": [1.9, 1.6, 1.3], "range_without_RPBE": [1.6, 1.3, 1.1]}}, "from_the_gas": {"about": "Of an ideal gas that is trapped at every collision, and then either leaves or takes this step, on 15 sites a nm². It assumes a free way to where the path begins, which may be a ready hole in the layer, so the real chance may be orders of magnitude lower.", "collisions_per_site_and_s_at_10_Pa": [11000.0, 9600.0, 8900.0], "log10_chance_per_collision_if_the_way_in_is_free": {"rev-vdW-DF2": [-17.0, -15.1, -13.7], "r²SCAN+rVV10": [-14.8, -13.2, -12.1], "optB88-vdW": [-18.1, -16.0, -14.4], "RPBE": [-33.7, -28.9, -25.4], "range": [18.9, 15.7, 13.3], "range_without_RPBE": [3.3, 2.8, 2.3]}}}, "in_rev-vdW-DF2": {"apart": {"AlH(CH3)2*": "it lies clear of the slab", "Al(CH3)2*": "Al to 4 Al and 1 Ta", "H*": "H to 1 Ta"}, "along_the_path": {"before": {"eV_against_the_top_on_the_structures_mesh": -0.13, "parting_Al1–H10_Å": 1.83, "bonded": "Al to 2 Al and 1 Ta; C to 1 Al; H to 1 Al and 1 Ta"}, "top": {"eV_against_the_top_on_the_structures_mesh": 0.0, "parting_Al1–H10_Å": 2.26, "bonded": "Al to 2 Al; H to 1 Ta"}, "after": {"eV_against_the_top_on_the_structures_mesh": -0.37, "parting_Al1–H10_Å": 3.56, "bonded": "Al to 2 Al; H to 1 Ta"}}, "at_the_top": {"bonds_to_the_slab_Å": {"Al1–Al(s)": [2.56, 2.85], "H10–Ta(s)": [1.85]}, "own_bonds_Å": {"Al1–C2": 2.0, "Al1–C6": 1.97}, "bader_charge_e": "not given, as its basins were doubtful", "work_function_eV": {"the_layer_alone": 4.65, "with_it": 4.37}, "wavenumbers_cm-1": "65i 94 122 155 179 201 222 242 288 490 516 539 564 603 635 655 716 1157 1170 1377 1386 1396 1405 1553 2905 2932 2994 2998 3032 3080", "to_the_nearest_spectators_Å": ["H8–H(l) 2.10", "H3–H(l) 2.16", "H5–H(l) 2.25"], "structure_Å": "Al1 0.00 0.00 1.82; C2 -1.35 1.19 2.68; H3 -2.08 1.83 2.16; H4 -1.88 0.65 3.47; H5 -0.63 1.88 3.16; C6 1.02 -0.76 3.32; H7 0.35 -1.34 3.97; H8 1.91 -1.36 3.11; H9 1.35 0.13 3.90; H10 -0.07 -1.69 0.33; Al(s) -1.74 0.85 -0.26; Al(s) 1.02 0.98 -0.31; Ta(s) -0.40 -1.30 -1.45; H(l) 2.83 -1.49 1.22; H(l) -3.48 2.77 0.82; H(l) -0.21 3.70 1.90"}}, "notes": ["AlH(CH3)2* is bound differently on the clean face (Al to 2 Al and 1 Ta; C to 1 Al; H to 1 Al), so the two faces' values are of unlike states.", "Where a top lies below the reactants or the products, the barrier is only the rise to the higher of those."], "doubts": ["Some of these results are doubtful; see the notes after them."], "notes_on_the_results": {"doubts": ["In rev-vdW-DF2 2 of 5 starts of AlH(CH3)2* didn't stay as they were. The lowest of those became AlH(CH3)* + CH3*, 0.90 eV above the given state, which may be short-lived.", "Al(CH3)2*, with the layer, moves an atom of the slab by about 1.26 Å, so it doesn't simply lie on the face as that was cut.", "In rev-vdW-DF2 1 of 4 starts of Al(CH3)2* didn't stay as they were. The lowest of those moved an atom of the surface by 2.1 Å, 0.09 eV below the given state, which may be short-lived.", "In rev-vdW-DF2 1 of 5 starts of H* didn't stay as they were. The lowest of those moved an atom of the surface by 2.4 Å, 0.63 eV below the given state, which may be short-lived."]}, "run_times": ["a search for a fragment's layers with the learned potential PET-MAD (172 atoms): 5,309 s on 16 vCPUs (AMD EPYC).", "anneals by molecular dynamics, and relaxations with a learned potential, and not DFT (132 atoms): 122 s on one shared H100.", "relaxations with a learned potential, and not DFT (132 atoms): 1 s on one shared H100.", "rev-vdW-DF2 relaxation of a slab in our DFT code, 5 runs (132 atoms): 127 to 228 s each on 16 vCPUs (AMD EPYC).", "rev-vdW-DF2 single point on a slab in our DFT code, with a search for lower electronic states, 3 runs (132 to 142 atoms): 26 to 332 s each on 16 vCPUs (AMD EPYC).", "a search for a fragment's poses with the learned potential PET-MAD (94 atoms): 1,021 s on 16 vCPUs (Intel Xeon).", "a search for a step's saddles with the learned potential PET-MAD, 2 runs (94 to 142 atoms): 479 to 2,396 s each on 16 vCPUs (AMD EPYC).", "a search for a fragment's poses among spectators with the learned potential PET-MAD (142 atoms): 1,206 s on 16 vCPUs (AMD EPYC).", "rev-vdW-DF2 search for a saddle and its ends in our DFT code, with the learned potential PET-MAD choosing the steps (142 atoms): 769 s on 16 vCPUs (AMD EPYC).", "r²SCAN+rVV10 single point on a slab in our DFT code, with a search for lower electronic states, 2 runs (132 to 142 atoms): 181 to 432 s each on 16 vCPUs (AMD EPYC, Intel Xeon).", "optB88-vdW single point on a slab in our DFT code, with a search for lower electronic states, 2 runs (132 to 142 atoms): 47 to 86 s each on 16 vCPUs (AMD EPYC).", "RPBE single point on a slab in our DFT code, with a search for lower electronic states, 2 runs (132 to 142 atoms): 79 to 86 s each on 16 vCPUs (AMD EPYC, Intel Xeon).", "rev-vdW-DF2 force constants of an adsorbate by finite differences in our DFT code, 2 runs (142 atoms): 737 to 1,038 s each on 16 vCPUs (Intel Xeon)."]}